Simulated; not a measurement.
{"film": "amorphous Y₂O₃", "guest": "Bi", "charge": "+3", "method": "Plane-wave PAW DFT in our DFT code, at Γ, in fixed periodic cells with one added atom of the guest. Many starts were proposed by a learned potential, and r²SCAN found every structure here, with a cutoff of 330 eV, coarse grids and a held total spin. Energies are single points at those structures, with a free spin and the program's search for lower electronic states, in r²SCAN, r²SCAN+rVV10 and PBEsol at 570 eV, and in HSE06 and DD-PBE0 at 510 eV. (The cutoffs are smooth, and the program's warnings quote their upper ends, 10% higher.) Another method may prefer another site, spin or path than r²SCAN's. DD-PBE0 is PBE0 with 1/ε∞ of exact exchange, here 0.26. A full shell with a wide gap was tested for a magnetic state only in r²SCAN. There is no spin–orbit coupling, and no thermal or zero-point term. A cell's highest filled and lowest empty Kohn–Sham levels are given where they lie at the guest, shifted for its images, which can put them outside the gap.", "cells": "The film is modelled by 6 periodic cells, with no surface, which were chosen from 12 for a low energy and a wide gap. First the learned potential PET-MAD-S 1.6 quenched them from the melt at a median rate of about 600 K/ps, with springs to keep hot anions from pairing. r²SCAN, in an earlier build of our DFT code, then aged each by keeping whichever of over 100 local disturbances lowered it, and r²SCAN+rVV10 relaxed it to zero stress. This record uses 1 of them. Cell 1 is left out, as its film partly crystallised during the searches.", "check_against_measurements": "This film and charge haven't been checked. In the method's main check, which it missed, singly charged ions' barriers in SiO₂ and As₂Se₃ were about a quarter too low. Six looser comparisons were from 56% too low to 31% too high, and four disputed or doubtful measurements were missed by factors of 2 to 9.", "known_errors": "Cells' barriers scatter by a median 21% of their mean. A missed chain leaves a barrier too high, and a missed site too low. Searched twice as hard from another seed, 11 barriers under 2.8 eV moved by a mean of 7% (37% at worst). Higher ones are usually too high: 11 moved by a mean of 12% (39% at worst), mostly downwards. The RPA, at r²SCAN's structures, differed from 113 full shells' barriers by a mean of 4%, and VASP's r²SCAN from 14 barriers by 1%. In cells four times as large, 9 barriers at charge +1 moved by a mean of 1.4%, and 3 other saddles weren't found again. Real films have rarer and deeper traps, and other defects, than a few small cells do.", "film_alone": {"atoms_in_a_cell": {"O": 63, "Y": 42}, "density_g_per_cm3": 5.19, "r²SCAN_permittivity_at_Γ_as_a_median_of_three_cells": {"static": 17.87, "optical": 3.85}, "gap_at_Γ_eV": {"r²SCAN": 4.22, "r²SCAN+rVV10": 4.15, "PBEsol": 3.64, "HSE06": 5.21, "DD-PBE0": 6.03}}, "definitions": "A cell's barrier is the highest top on the lowest chain of hops found that takes the guest from its lowest site to a site at least 10 Å away, and counts from the lowest site. The search, in r²SCAN, pulled the guest from the low sites in many directions, ran elastic bands between some of them, converged the saddles that mattered, and relaxed to both sides of each. The other methods were run only at the first site and r²SCAN's one or two highest tops, so they can miss their own highest. It's that atom's own barrier, with no field and no other defect. The charge is the whole cell's, and the barrier has no correction for its images. The film's strain energy is that of its atoms as they stand, with the guest taken away, over the untouched film. Its lasting change compares the last site with the first, each emptied and relaxed. Two of the film's atoms count as bonded up to 0.33 Å over their covalent radii's sum, unless both are Si, Ge, B or P and they share two or more N, O or C neighbours. A bond is listed as broken or made only if their distance also changes by over 0.5 Å, and a metal's contacts with metals, Si or Ge aren't listed.", "this_charge's_mean_energy_over_the_stablest_at_mid-gap_eV": {"r²SCAN": 0.0, "HSE06": 0.0}, "mean_barrier_eV": {"r²SCAN": 3.09, "r²SCAN+rVV10": 3.08, "PBEsol": 2.9, "HSE06": 3.21, "DD-PBE0": 3.23}, "methods_spread_percent_of_r²SCAN's": 11, "rates": {"about": "log₁₀ of the rate a second of such a move, from each method's mean barrier, with an assumed prefactor of 10¹³ a second, no field, and the film and the charge unchanged. An error of 0.2 eV is 1.5 powers of ten at 400 °C.", "100 °C": {"r²SCAN": -28.7, "r²SCAN+rVV10": -28.6, "PBEsol": -26.2, "HSE06": -30.4, "DD-PBE0": -30.6, "r²SCAN's_slowest_and_fastest_cells": [-28.8, -28.8]}, "400 °C": {"r²SCAN": -10.1, "r²SCAN+rVV10": -10.1, "PBEsol": -8.7, "HSE06": -11.0, "DD-PBE0": -11.2, "r²SCAN's_slowest_and_fastest_cells": [-10.2, -10.2]}}, "by_cell": {"cell 2": {"search": "3 paths that a learned potential proposed, 343 pulls and 19 bands met 160 sites and 31 converged saddles, in 18,239 force calls, of which the last 2,127 gained little or nothing.", "barrier_eV": {"r²SCAN": 3.09, "r²SCAN+rVV10": 3.08, "PBEsol": 2.9, "HSE06": 3.21, "DD-PBE0": 3.23}, "r²SCAN": {"lowest_site": {"film's_bonds_changed": {"broken": {"Y–O": 15}, "made": {"Y–O": 15}}, "neighbours_Å": "O 2.08, O 2.14, O 2.19", "guest's_Bader_charge_e": 1.8, "cell's_moment_μB": 0, "film's_strain_energy_eV": 5.74, "atoms_within_3.6_Å_of_the_guest_xyz": "O 1.29 -0.90 1.37; O -0.95 -1.91 -0.16; O -1.59 0.83 1.26; O 1.25 1.55 -1.97; O -2.25 0.64 -1.79; O 0.83 -1.33 -2.52; O 0.88 3.02 0.90; Y -2.52 2.31 -0.28; Y 2.33 -2.55 0.23; Y -0.57 2.46 2.47; Y -3.16 -1.32 -0.93; Y -0.99 -0.24 -3.44"}, "highest_top": {"distance_from_the_lowest_site_Å": 10.1, "film's_bonds_changed_since_then": {"broken": {"Y–O": 12}, "made": {"Y–O": 11}}, "neighbours_Å": "O 2.20, O 2.20, O 2.25, O 2.30", "guest's_Bader_charge_e": 1.75, "cell's_moment_μB": 0, "highest_filled_level": {"over_the_film's_valence_edge_eV": -0.3, "share_on_the_guest": 0.14}, "lowest_empty_level": {"over_the_film's_valence_edge_eV": 2.46, "share_on_the_guest": 0.44}, "film's_strain_energy_eV": 5.82, "atoms_within_3.6_Å_of_the_guest_xyz": "O 1.63 -0.23 -1.45; O -1.35 0.26 -1.72; O -1.32 -1.36 1.21; O 1.34 0.43 1.82; O 1.59 -2.29 1.03; Y 2.93 -0.63 0.32; Y -2.99 0.53 -0.16; O -2.25 1.07 1.84; Y -0.53 0.11 3.06; Y 0.51 1.05 -2.99; O -0.81 -2.98 -1.25; Y -0.40 -3.38 0.98"}, "hops": [{"top_eV": 2.6, "top_is": "the highest point of a pull or a band, as no saddle converged", "neighbours_at_the_top_Å": "O 2.12, O 2.17, O 2.21, O 2.73", "next_site_eV": 0.24, "neighbours_there_Å": "O 2.16, O 2.21, O 2.23, O 2.40, Y 3.20", "guest_moves_Å": 0.7, "film's_largest_move_Å": 1.2}, {"top_eV": 2.48, "top_is": "the highest point of a pull or a band, as no saddle converged", "neighbours_at_the_top_Å": "O 2.12, O 2.26, O 2.33, O 2.44", "next_site_eV": 1.45, "neighbours_there_Å": "O 2.05, O 2.19, O 2.21, O 2.58, O 2.65", "guest_moves_Å": 1.6, "film's_largest_move_Å": 1.5}, {"top_eV": 2.31, "neighbours_at_the_top_Å": "O 2.11, O 2.17, O 2.27, O 2.57, Y 2.95", "next_site_eV": 1.16, "neighbours_there_Å": "O 2.10, O 2.24, O 2.25, O 2.28, O 2.50, Y 3.34", "guest_moves_Å": 2.5, "film's_largest_move_Å": 2.0, "lesser_sites_passed": 1}, {"top_eV": 2.83, "top_is": "the highest point of a pull or a band, as no saddle converged", "neighbours_at_the_top_Å": "O 2.06, O 2.11, O 2.17, O 2.49, Y 3.06", "next_site_eV": 1.38, "neighbours_there_Å": "O 2.11, O 2.17, O 2.23, O 2.27, Y 3.26", "guest_moves_Å": 4.0, "film's_largest_move_Å": 1.9, "lesser_sites_passed": 4}, {"top_eV": 2.02, "neighbours_at_the_top_Å": "O 2.16, O 2.23, O 2.29, O 2.35, O 2.36", "next_site_eV": 0.54, "neighbours_there_Å": "O 2.09, O 2.15, O 2.28, O 2.32, Y 2.97", "guest_moves_Å": 0.9, "film's_largest_move_Å": 1.9, "lesser_sites_passed": 4}, {"top_eV": 3.09, "neighbours_at_the_top_Å": "O 2.20, O 2.20, O 2.25, O 2.30", "next_site_eV": 1.95, "neighbours_there_Å": "O 2.13, O 2.19, O 2.23, O 2.49, O 2.55, O 2.65, Y 2.91", "guest_moves_Å": 3.5, "film's_largest_move_Å": 1.1, "lesser_sites_passed": 1}], "film's_bonds_changed_at_the_end": {"broken": {"Y–O": 14}, "made": {"Y–O": 14}}, "lasting_change_in_the_film_eV": 0.36}}}, "run_times": ["further relaxations at one charge, in r²SCAN at the searches' cutoff, in our DFT code (106 atoms): 67 s on one H100.", "a stretch of the search for hops, in r²SCAN at the searches' cutoff, in our DFT code, 3 runs (106 atoms): 416 to 897 s each on one H100.", "searches for saddles and their ends with a learned potential, and not DFT, 2 runs (106 atoms): 757 to 861 s each on one shared H100.", "saddles from proposed paths, in r²SCAN at the searches' cutoff, in our DFT code (106 atoms): 87 s on one H100.", "bands that could complete a lower chain, in r²SCAN at the searches' cutoff, in our DFT code, 2 runs (106 atoms): 37 to 61 s each on one H100.", "single points in r²SCAN, with the search for lower states, in our DFT code, 4 runs (105 to 106 atoms): 210 to 806 s each on 8 vCPUs (AMD EPYC 9755).", "single points in r²SCAN, then r²SCAN+rVV10, then PBEsol, with the search for lower states, in our DFT code, 2 runs (106 atoms): 169 to 223 s each on 8 vCPUs (AMD EPYC 9755).", "single points in HSE06, then DD-PBE0, with the search for lower states, in our DFT code, 2 runs (106 atoms): 17 to 29 s each on one H100.", "relaxations of the film with the guest taken out, in r²SCAN at the searches' cutoff, in our DFT code (105 atoms): 542 s on 4 vCPUs (AMD EPYC 9755)."]}